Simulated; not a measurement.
{"formula": "KNb4O5F", "space_group": "P4/mmm", "property": "relaxed structure and formation energy", "method": {"name": "r²SCAN", "program": "dft", "known_error": "On oxides and halides in our tests, it missed measured formation enthalpies by 0.07 eV per atom and volumes by 1% on average. Its competing phases and elements may have used any of our builds. Put on one zero, their energies agreed within 0.13 meV per atom in nine of ten, but about one magnetic run in fifty ended in another state."}, "notes": ["A learned potential took the relaxation's first steps, and DFT finished it. No distortion of lower symmetry was looked for, except any that an order of spins or orbitals brings, so the crystal may be unstable against one.", "The hull is built from a list of measured and predicted phases of these elements, in the same method. Most of those were relaxed by a learned potential and then loosely by DFT, which in a few left the potential's cell as it was.", "In our tests the cohesive energies of 22 transition metals missed by 0.4 eV per atom on average, and a compound carries its elements' errors in proportion.", "The states at the Fermi level are averaged over about 0.1 eV.", "A label such as Nb1 counts that element's sites, in the structure's order.", "The formation energy is relative to bcc K, bcc Nb, O₂ molecules and F₂ molecules.", "Our list of phases has no other structure of this formula, so none was compared."], "structure": {"cell": {"a": 4.162, "c": 8.38}, "sites": [["K", "1a", 0, 0, 0], ["Nb", "2e", 0, 0.5, 0.5], ["Nb", "2h", 0.5, 0.5, 0.2619], ["O", "1b", 0, 0, 0.5], ["O", "4i", 0, 0.5, 0.2493], ["F", "1c", 0.5, 0.5, 0]], "relaxed_in": "r²SCAN", "before_relaxation": {"source": "a measured one from the Crystallography Open Database", "space_group": "P4/mmm", "cell": {"a": 4.155, "c": 8.377}, "sites": [["K", "1a", 0, 0, 0], ["Nb", "2e", 0, 0.5, 0.5], ["Nb", "2h", 0.5, 0.5, 0.2604], ["O", "1b", 0, 0, 0.5], ["O", "4i", 0, 0.5, 0.248], ["F", "1c", 0.5, 0.5, 0]]}}, "values": {"formation_energy_eV_per_atom": -2.547, "energy_above_hull_meV_per_atom": 0, "cohesive_energy_eV_per_atom": 6.33, "band_gap_eV": 0.0, "states_at_fermi_level_per_eV_per_atom": 0.18, "unenhanced_sommerfeld_coefficient_mJ_per_K2_per_mol_of_atoms": 0.43, "density_g_per_cm3": 5.83, "volume_Å3_per_atom": 13.2, "magnetic_order": "none", "dimensions_of_bonding": 3, "is_polar": false, "nearest_neighbours_Å": {"Nb–O": 2.08, "Nb–F": 2.2, "K–F": 2.94}, "neighbours": {"K": "4 F at 2.94 Å and 8 O at 2.95 Å [KF₄O₈ cuboctahedron]", "Nb1": "4 O (2 at 2.08 and 2 at 2.10 Å) and 8 Nb (4 at 2.88 and 4 at 2.94 Å)", "Nb2": "4 O at 2.08 Å, 1 F at 2.20 Å and 4 Nb at 2.88 Å [NbO₄F square pyramid]", "O1": "4 Nb at 2.08 Å", "O2": "3 Nb (2 at 2.08 and 1 at 2.10 Å) and 2 K at 2.95 Å", "F": "2 Nb at 2.20 Å (180° apart) and 4 K at 2.94 Å"}, "shortest_distances_of_other_pairs_Å": {"K–Nb": 3.67}, "lowest_mixture_of_other_formulas": [{"formula": "KNb7O9", "space_group": "P4/mmm", "share_of_atoms": 0.515, "formation_energy_eV_per_atom": -2.398, "structure_is_from": "our own calculations"}, {"formula": "NbO", "space_group": "Pm-3m", "share_of_atoms": 0.242, "formation_energy_eV_per_atom": -2.218, "structure_is_from": "the Materials Project"}, {"formula": "K2NbO2F3", "space_group": "Pnma", "share_of_atoms": 0.242, "formation_energy_eV_per_atom": -3.106}], "energy_above_that_mixture_meV_per_atom": -21}, "measured": ["Measured at an unlisted temperature: a = 4.155 Å and c = 8.377 Å (Kristallografiya 44, 6, 1999; COD 1520792). The relaxed volume is 0.4% larger. In the measured cell, the relaxed fractional coordinates put every atom within 0.02 Å of its measured place.", "Measured: volume 13.15 Å³/atom (diffraction)."], "notes_on_the_results": {"notes": ["Through its 4 O, Nb1 shares corners with 10 Nb (Nb–O–Nb 87 to 180°). Through its 4 O and 1 F, Nb2 shares corners with 9 Nb (Nb–O/F–Nb 87 to 180°). That count leaves out K.", "The relaxed crystal is itself among the listed phases, one from the Materials Project, and the Materials Project or the COD lists a sample in its space group.", "No lower state came from starting with parallel or opposed spins."]}, "run_times": {"relaxation_and_ground_state": ["r²SCAN single point, 17 runs: from 4 s (11 atoms, 128 k-points, light settings) to 37 s (22 atoms, 64 k-points, spin-polarised, light settings) on 4 vCPUs, summing to 4.0 min.", "r²SCAN relaxation (11 atoms, 294 k-points, 5 steps): 10 s on 4 vCPUs (Intel Xeon 6975P-C).", "r²SCAN single point with band energies (11 atoms, 294 k-points, bands at 160 k-points): 11 s on 4 vCPUs (Intel Xeon 6975P-C).", "Together these used 17 vCPU-minutes."]}}